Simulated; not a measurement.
{"material": "amorphous SiO₂/largely crystalline HfO₂ with an oxide layer of Ce", "family": "dipole layers between amorphous silica and largely crystalline hafnia", "design": {"dopant": "Ce", "codopant": null, "share": 50}, "added_cations_1e14_per_cm2": {"Ce": 7.26}, "method": "Learned potentials made this structure. NEP89 quenched the two films, and PET-MAD relaxed them, and then, with every mass set to 25 u, melted the middle of the stack at 5000 K, held it at 3200 K for 4.5 ps, cooled it to 1400 K in 9 ps and then to 100 K, and relaxed it. r²SCAN at 500 eV (PAW, Γ point, dipole correction) then relaxed it for up to 12 steps, towards 0.12 eV/Å. Atoms tagged 0 stayed where the potentials put them, and those tagged 2 moved as one body. The undoped stacks' and crystalline oxides' values were calculated beforehand in the DFT code, with the same PAW files. A threshold shift is the vacuum step of a blank, which is the same stack with a layer of HfO₂, less this stack's.", "check_against_measurements": "This method missed its check: for six elements, differences between mean shifts were 0.32 V off, where 0.25 was allowed and predicting no change gives 0.44. That supports a large change's direction, and not its size. The other quantities are unchecked. No measured shift was compared for Ce.", "limits": "There is no silicon channel, gate metal or fixed charge, and the layer was put at the interface by hand. The potentials have no explicit long-range electrostatics. PET-MAD's energies favour large dipoles more than r²SCAN's do, so it probably exaggerates differences between layers. The slab's free faces can set its gap. The melt's height is fixed by an assumed volume for each oxide, which the added thickness mostly repeats.", "note": "This is one small glass. Its step scatters from glass to glass by 0.6 to 1.2 V, depending on the layer, so only the mean of many is a prediction. A state's shares are as the DFT code divides it among the atoms, and another division would give other shares.", "zero_of_the_shifts": "The blank only adds HfO₂ to HfO₂, which should shift nothing, yet its vacuum step lies 0.26 ± 0.05 V from that of the stack with no layer, for an unknown cause. So the zero of these shifts is unsure by about that much, and those from the blank were mostly more negative than the measured ones.", "threshold_shift_of_all_cells_V": {"mean": -0.481, "standard_error": 0.057, "cells": 124, "mean_from_the_stack_with_no_layer": -0.22}, "r2SCAN": {"vacuum_step_hafnia_less_silica_eV": -0.811, "slab_gap_eV": 1.204, "highest_filled_state_shares": {"O": 0.95, "Si": 0.0, "Hf": 0.04, "Ce": 0.01}, "lowest_empty_state_shares": {"O": 0.03, "Si": 0.0, "Hf": 0.0, "Ce": 0.97}, "threshold_shift_V": -0.292, "largest_force_left_eV_per_angstrom": 0.421, "dopants": {"Ce": {"effective_coordination_number": 5.34, "oxygen_bond_angstrom": 2.236, "share_of_its_oxygens_on_Si": 0.4, "share_of_its_oxygens_on_Hf": 0.54}}, "Si_O_Si_bridges": 39, "oxygens_on_one_Si": 18, "O_O_bonds": 0}, "structure_from_the_learned_potentials": {"cell_angstrom": [10.5, 10.5, 29.0], "elements": "O Si O Si O O Si Si O Si O Si O O O O Si O O O O Si Si O O O Si O O O O O Si O O O O Si O O O O Si O O Si Si Si O O O Si O O Si O O O O O O Si Si O O O O O Si Si Si Si O O O O O Hf O Hf O Hf O O O O Hf O O O Hf O O O Hf Hf O O O O O Hf O O O Hf O O O O O Hf Hf Hf Hf Hf Hf O O Hf O O O O Hf Hf O Hf O O Hf O Hf O O O O Hf Hf Hf O O O O O O O Ce O O O Ce O O O Ce O O O O Ce Ce Ce O Ce O O Ce", "tags": "110001111000001110101000011001101010100010010100000011001001111111111100121211121111221212211211111221221222122112122122212212122222111122121211111111111111111111111111", "positions_angstrom": [[9.261, 0.687, 14.489], [6.611, 3.808, 10.538], [5.775, 4.204, 5.319], [0.482, 7.724, 5.962], [7.397, 4.171, 7.329], [2.909, 3.454, 9.646], [5.774, 8.168, 12.226], [0.922, 8.494, 11.907], [7.686, 3.711, 11.716], [7.151, 4.893, 5.882], [1.87, 5.605, 8.197], [2.647, 4.184, 8.208], [4.549, 8.046, 6.22], [10.038, 4.964, 7.193], [6.965, 2.718, 9.406], [6.982, 5.32, 10.004], [6.253, 6.714, 9.636], [0.224, 9.252, 5.418], [7.58, 7.701, 9.542], [6.677, 8.81, 7.333], [4.777, 1.43, 10.425], [1.114, 0.074, 5.87], [10.056, 5.0, 5.562], [2.691, 8.866, 8.123], [0.391, 0.531, 7.238], [10.034, 4.493, 12.632], [4.292, 8.169, 14.963], [0.072, 7.45, 7.538], [1.223, 1.496, 5.089], [0.22, 9.971, 11.698], [10.064, 7.597, 11.899], [8.544, 4.627, 5.058], [2.649, 9.391, 9.648], [0.797, 4.043, 5.082], [6.718, 10.251, 9.46], [3.434, 2.932, 5.373], [5.825, 9.766, 11.837], [5.918, 7.465, 6.851], [4.088, 4.281, 7.472], [10.306, 6.548, 5.08], [10.15, 5.791, 9.679], [8.363, 1.619, 7.423], [0.286, 5.98, 8.218], [0.39, 2.015, 11.772], [2.669, 10.062, 5.924], [0.43, 1.582, 16.923], [9.507, 0.617, 8.046], [7.537, 9.067, 8.678], [5.611, 6.534, 8.143], [2.092, 7.518, 5.91], [8.942, 9.605, 8.15], [4.738, 3.371, 6.276], [4.622, 8.1, 13.351], [9.904, 1.064, 9.563], [7.131, 2.637, 7.813], [1.788, 3.089, 7.335], [1.118, 7.969, 16.843], [5.706, 2.26, 7.046], [6.842, 6.506, 5.914], [9.534, 2.288, 16.518], [4.22, 9.512, 9.898], [0.511, 0.791, 10.735], [6.838, 4.431, 15.181], [5.079, 3.874, 10.962], [3.151, 5.128, 13.097], [1.964, 8.308, 10.672], [5.383, 7.248, 10.888], [1.886, 0.316, 9.943], [5.412, 10.448, 10.424], [3.888, 2.772, 10.789], [1.808, 2.898, 5.698], [3.081, 8.616, 6.558], [5.597, 7.39, 15.598], [2.113, 8.953, 23.938], [1.986, 7.821, 19.69], [5.614, 8.951, 23.934], [4.055, 0.228, 18.163], [2.218, 4.136, 18.74], [5.658, 1.26, 15.53], [3.864, 2.554, 23.5], [5.94, 5.02, 13.956], [3.922, 6.763, 19.788], [5.615, 0.108, 20.271], [7.427, 9.435, 15.234], [3.866, 4.023, 22.109], [7.366, 4.022, 22.118], [3.872, 1.507, 19.79], [2.122, 6.51, 23.883], [8.192, 0.609, 12.191], [0.363, 4.026, 22.122], [7.363, 2.549, 23.505], [7.582, 3.042, 14.757], [3.825, 5.363, 18.292], [9.113, 6.509, 23.89], [5.679, 9.314, 18.657], [0.355, 1.369, 19.847], [0.288, 0.335, 17.994], [0.509, 5.336, 18.304], [2.161, 2.686, 20.144], [2.117, 3.702, 23.93], [7.368, 1.297, 21.919], [7.51, 6.812, 19.772], [3.872, 6.551, 21.924], [0.356, 1.3, 21.924], [7.162, 0.201, 18.165], [5.616, 5.14, 22.406], [0.361, 9.272, 22.124], [7.366, 6.55, 21.928], [7.277, 7.729, 12.682], [3.862, 9.271, 22.118], [9.112, 3.701, 23.938], [7.54, 7.534, 16.009], [0.94, 7.169, 15.019], [3.865, 7.802, 23.511], [0.282, 6.672, 19.848], [0.363, 7.805, 23.518], [9.114, 5.142, 22.414], [2.187, 5.393, 20.329], [5.615, 1.258, 23.87], [7.364, 7.802, 23.514], [3.862, 1.296, 21.918], [9.132, 0.277, 20.329], [7.366, 9.269, 22.12], [5.615, 6.507, 23.884], [4.158, 5.179, 14.818], [0.362, 2.554, 23.508], [2.101, 0.142, 20.158], [5.615, 10.385, 22.401], [0.366, 6.552, 21.932], [9.112, 8.953, 23.942], [2.112, 10.389, 22.407], [5.611, 3.699, 23.931], [5.591, 4.125, 18.476], [5.518, 5.356, 20.226], [9.235, 7.82, 19.603], [5.602, 4.305, 16.309], [2.112, 1.262, 23.875], [9.112, 10.389, 22.408], [7.439, 1.471, 19.731], [2.117, 5.142, 22.408], [4.073, 8.119, 18.224], [9.11, 1.258, 23.881], [1.002, 5.241, 14.841], [3.246, 3.407, 15.085], [7.291, 5.356, 18.384], [7.924, 5.5, 15.764], [9.436, 7.733, 14.984], [8.998, 5.805, 11.476], [0.875, 2.739, 18.008], [1.437, 8.328, 13.417], [7.142, 7.99, 17.906], [8.925, 2.336, 12.952], [1.526, 1.214, 15.828], [9.207, 2.662, 19.641], [5.637, 2.628, 19.909], [9.094, 4.114, 18.049], [9.112, 5.366, 20.283], [5.741, 7.908, 20.103], [3.047, 2.516, 12.111], [3.783, 9.559, 15.586], [7.653, 1.059, 16.128], [1.714, 3.752, 13.342], [2.17, 9.229, 18.028], [3.164, 6.977, 15.205], [3.749, 1.4, 16.031], [3.796, 2.831, 18.097], [7.248, 2.792, 17.955], [8.738, 9.388, 13.422]]}, "structure_after_r2SCAN": {"cell_angstrom": [10.5, 10.5, 29.0], "elements": "O Si O Si O O Si Si O Si O Si O O O O Si O O O O Si Si O O O Si O O O O O Si O O O O Si O O O O Si O O Si Si Si O O O Si O O Si O O O O O O Si Si O O O O O Si Si Si Si O O O O O Hf O Hf O Hf O O O O Hf O O O Hf O O O Hf Hf O O O O O Hf O O O Hf O O O O O Hf Hf Hf Hf Hf Hf O O Hf O O O O Hf Hf O Hf O O Hf O Hf O O O O Hf Hf Hf O O O O O O O Ce O O O Ce O O O Ce O O O O Ce Ce Ce O Ce O O Ce", "tags": "110001111000001110101000011001101010100010010100000011001001111111111100121211121111221212211211111221221222122112122122212212122222111122121211111111111111111111111111", "positions_angstrom": [[9.316, 0.675, 14.04], [6.691, 3.861, 10.491], [5.775, 4.204, 5.319], [0.482, 7.724, 5.962], [7.397, 4.171, 7.329], [2.945, 3.432, 9.654], [5.753, 8.058, 12.14], [0.968, 8.56, 11.871], [7.771, 3.818, 11.671], [7.151, 4.893, 5.882], [1.87, 5.605, 8.197], [2.647, 4.184, 8.208], [4.549, 8.046, 6.22], [10.038, 4.964, 7.193], [7.026, 2.715, 9.412], [7.1, 5.344, 9.926], [6.286, 6.69, 9.603], [0.224, 9.252, 5.418], [7.57, 7.737, 9.581], [6.677, 8.81, 7.333], [4.825, 1.432, 10.577], [1.114, 0.074, 5.87], [10.056, 5.0, 5.562], [2.691, 8.866, 8.123], [0.391, 0.531, 7.238], [10.23, 4.531, 12.456], [4.25, 8.228, 14.724], [0.072, 7.45, 7.538], [1.223, 1.496, 5.089], [0.372, 10.097, 11.669], [10.022, 7.79, 11.734], [8.544, 4.627, 5.058], [2.73, 9.392, 9.63], [0.797, 4.043, 5.082], [6.733, 10.303, 9.397], [3.434, 2.932, 5.373], [6.052, 9.655, 11.76], [5.918, 7.465, 6.851], [4.088, 4.281, 7.472], [10.306, 6.548, 5.08], [10.136, 5.834, 9.675], [8.363, 1.619, 7.423], [0.286, 5.98, 8.218], [0.67, 2.134, 11.552], [2.669, 10.062, 5.924], [0.858, 1.64, 16.211], [9.507, 0.617, 8.046], [7.537, 9.067, 8.678], [5.611, 6.534, 8.143], [2.092, 7.518, 5.91], [8.942, 9.605, 8.15], [4.738, 3.371, 6.276], [4.466, 8.154, 13.112], [9.98, 1.071, 9.534], [7.131, 2.637, 7.813], [1.788, 3.089, 7.335], [1.092, 7.856, 16.962], [5.706, 2.26, 7.046], [6.842, 6.506, 5.914], [9.857, 2.148, 16.048], [4.295, 9.509, 9.933], [0.683, 0.842, 10.614], [7.016, 4.45, 14.574], [5.149, 3.948, 10.842], [3.17, 5.303, 13.399], [2.003, 8.34, 10.639], [5.356, 7.158, 10.823], [2.027, 0.351, 9.836], [5.488, 10.466, 10.438], [3.954, 2.837, 10.835], [1.808, 2.898, 5.698], [3.081, 8.616, 6.558], [5.576, 7.363, 15.23], [2.731, 8.846, 23.315], [2.62, 7.732, 19.284], [6.231, 8.844, 23.311], [4.627, 0.196, 17.597], [2.815, 4.085, 17.984], [5.773, 1.451, 14.884], [4.482, 2.447, 22.877], [5.804, 4.911, 13.6], [4.487, 6.669, 19.2], [6.215, 0.029, 19.684], [7.35, 9.526, 14.764], [4.484, 3.916, 21.486], [7.983, 3.915, 21.496], [4.485, 1.447, 19.227], [2.74, 6.403, 23.26], [8.234, 0.752, 11.743], [0.981, 3.919, 21.499], [7.981, 2.442, 22.882], [7.867, 3.09, 14.313], [4.427, 5.372, 17.564], [9.731, 6.402, 23.267], [6.223, 9.237, 18.116], [0.959, 1.312, 19.218], [1.118, 0.369, 17.213], [1.093, 5.267, 17.753], [2.702, 2.576, 19.404], [2.735, 3.595, 23.307], [7.985, 1.19, 21.296], [8.071, 6.73, 19.168], [4.49, 6.444, 21.301], [0.974, 1.193, 21.301], [7.726, 0.114, 17.593], [6.234, 5.034, 21.784], [0.979, 9.165, 21.502], [7.984, 6.443, 21.305], [7.209, 7.551, 12.693], [4.48, 9.164, 21.495], [9.729, 3.594, 23.315], [7.667, 7.567, 15.358], [0.933, 7.236, 15.04], [4.483, 7.696, 22.888], [0.839, 6.687, 19.185], [0.981, 7.698, 22.895], [9.731, 5.035, 21.791], [2.868, 5.243, 19.664], [6.233, 1.151, 23.247], [7.982, 7.695, 22.891], [4.48, 1.19, 21.296], [9.772, 0.186, 19.67], [7.984, 9.162, 21.497], [6.233, 6.4, 23.261], [4.39, 5.373, 15.02], [0.98, 2.447, 22.885], [2.664, 0.022, 19.548], [6.232, 10.278, 21.778], [0.983, 6.445, 21.31], [9.729, 8.846, 23.319], [2.73, 10.282, 21.784], [6.229, 3.592, 23.308], [6.214, 4.034, 17.982], [6.126, 5.282, 19.613], [9.729, 7.789, 19.136], [6.072, 4.277, 15.914], [2.73, 1.155, 23.252], [9.73, 10.282, 21.785], [8.053, 1.388, 19.163], [2.734, 5.035, 21.785], [4.603, 8.084, 17.703], [9.728, 1.152, 23.258], [0.708, 5.327, 14.927], [3.263, 3.804, 15.555], [7.922, 5.29, 17.721], [8.059, 5.666, 14.795], [9.539, 7.975, 14.647], [9.038, 5.87, 11.516], [1.344, 2.772, 17.298], [1.501, 8.254, 13.337], [7.596, 7.886, 17.303], [9.202, 2.375, 12.573], [1.757, 1.661, 14.889], [9.811, 2.586, 19.061], [6.252, 2.541, 19.431], [9.729, 4.081, 17.489], [9.718, 5.294, 19.629], [6.31, 7.829, 19.547], [3.245, 2.721, 12.257], [3.812, 9.664, 15.291], [7.832, 1.135, 15.654], [1.823, 3.868, 13.534], [2.687, 9.124, 17.612], [3.123, 7.149, 15.254], [4.008, 1.518, 15.63], [4.483, 2.772, 17.608], [7.762, 2.707, 17.449], [8.592, 9.514, 12.898]]}, "run_times": ["melt and quench of 2 cells with the learned potential PET-MAD, 64 runs (168 atoms): 2,114 to 5,692 s each on 4 vCPUs (AMD EPYC, Intel Xeon).", "r²SCAN relaxation, 128 runs (168 atoms): 595 to 18,327 s each on 16 vCPUs (AMD EPYC, Intel Xeon).", "HSE06 single point, 4 runs (168 atoms): 548 to 1,435 s each on 16 vCPUs (AMD EPYC, Intel Xeon)."]}